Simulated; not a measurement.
{"formula": "C20H22F4I2N4O2", "space_group": "P-1", "property": "relaxed structure and formation energy", "method": {"name": "r²SCAN+rVV10", "program": "dft", "known_error": "On molecular and organic crystals with hydrogen in our tests, none with a Hubbard U, it put 14 formation energies 0.1 eV per atom below their measured enthalpies, and made volumes 5% too small, on average. Its competing phases and elements may have used any of our builds. Put on one zero, their energies agreed within 0.13 meV per atom in nine of ten, but about one magnetic run in fifty ended in another state."}, "notes": ["The values with spin–orbit coupling rest on a further run, with no atom moved. All the others leave it out.", "The hull is built from a list of measured and predicted phases of these elements, in the same method. Most of those were relaxed by a learned potential and then loosely by DFT, which in a few left the potential's cell as it was.", "The formation energy leaves out zero-point energy, which matters with so much hydrogen, and in our tests those of compounds rich in N–H bonds lay 0.06 to 0.19 eV per atom below their measured enthalpies.", "The cohesive energy is relative to free atoms, and not to free molecules.", "An organic compound can lie far above the hull and still keep, since its bonds change only over high barriers.", "The groups are judged by their atoms' distances, and leave out bonds to metals.", "A label such as C1 counts that element's sites, in the structure's order.", "The formation energy is relative to graphite, H₂ molecules, O₂ molecules, N₂ molecules, solid I₂ and F₂ molecules.", "Our list of phases has no other structure of this formula, so none was compared.", "In a crystal of molecules, the gap in r²SCAN+rVV10 was typically 35 to 45% narrower than by G₀W₀ in our tests.", "With spin–orbit coupling a gap in r²SCAN+rVV10 is usually too narrow, so it needn't be nearer the real one than the gap without."], "values": {"formation_energy_eV_per_atom": -0.291, "energy_above_hull_meV_per_atom": 289, "cohesive_energy_eV_per_atom": 4.68, "band_gap_eV": 3.28, "gap_is_direct": false, "least_direct_gap_eV": 3.36, "density_g_per_cm3": 2.08, "volume_Å3_per_atom": 10.05, "magnetic_order": "none", "formation_energy_with_spin_orbit_eV_per_atom": -0.291, "band_gap_with_spin_orbit_eV": 3.06, "least_direct_gap_with_spin_orbit_eV": 3.14, "covalent_groups_of_non_metals_per_formula_unit": {"C2F4I2": 1, "C18H22N4O2": 1}, "dimensions_of_bonding": 0, "is_polar": false, "nearest_neighbours_Å": {"H–N": 1.02, "C–H": 1.08, "C–O": 1.24, "C–N": 1.33, "C–F": 1.34, "C–C": 1.38, "C–I": 2.19}, "neighbours": {"C1": "2 F at 1.34 Å (109° apart), 1 C at 1.54 Å and 1 I at 2.19 Å", "C2": "2 H at 1.10 Å (106° apart), 1 N at 1.45 Å and 1 C at 1.52 Å (N–C–C 111°)", "C3": "1 O at 1.24 Å, 1 N at 1.34 Å and 1 C at 1.49 Å", "C4 and C9": "2 H at 1.10 Å (106° apart) and 2 C at 1.52 Å (C–C–C 112°)", "C5 and C10": "1 H at 1.08 Å and 2 C at 1.38 to 1.39 Å (C–C–C 119°)", "C6 and C8": "1 H at 1.09 Å, 1 N at 1.33 to 1.34 Å and 1 C at 1.39 Å (N–C–C 123°)", "C7": "3 C (2 at 1.39 and 1 at 1.49 Å)", "H1, H3, H4, H5, H6, H7, H8, H9, H10 and H11": "1 C at 1.08 to 1.10 Å", "H2": "1 N at 1.02 Å, facing 1 O at 1.90 Å (N–H···O 167°)", "O": "1 C at 1.24 Å", "N1": "1 H at 1.02 Å and 2 C at 1.34 and 1.45 Å (C–N–C 121°)", "N2": "2 C at 1.33 and 1.34 Å (118° apart)", "I": "1 C at 2.19 Å", "F1 and F2": "1 C at 1.34 Å"}, "lowest_mixture_of_other_formulas": [{"formula": "C", "share_of_atoms": 0.37}, {"formula": "NH4HF2", "space_group": "Pmna", "share_of_atoms": 0.296, "formation_energy_eV_per_atom": -1.183, "structure_is_from": "the Materials Project"}, {"formula": "NH4I", "space_group": "P4/nmm", "share_of_atoms": 0.222, "formation_energy_eV_per_atom": -0.499, "structure_is_from": "the Materials Project"}, {"formula": "H2O", "space_group": "R-3", "share_of_atoms": 0.111, "formation_energy_eV_per_atom": -1.067, "structure_is_from": "the Materials Project"}], "energy_above_that_mixture_meV_per_atom": 289}, "structure": {"cell": {"a": 4.865, "b": 5.023, "c": 22.332, "alpha": 95.37, "beta": 92.71, "gamma": 91.36}, "sites": [["C", "2i", 0.0485, 0.4223, 0.0264], ["C", "2i", 0.1306, 0.6895, 0.586], ["C", "2i", 0.1858, 0.4338, 0.3397], ["C", "2i", 0.2596, 0.939, 0.5646], ["C", "2i", 0.2782, 0.5528, 0.7754], ["C", "2i", 0.3057, 0.1134, 0.251], ["C", "2i", 0.3591, 0.3486, 0.2885], ["C", "2i", 0.3482, 0.7905, 0.8103], ["C", "2i", 0.4405, 0.8747, 0.5118], ["C", "2i", 0.428, 0.4814, 0.7256], ["H", "2i", 0.0152, 0.5729, 0.5487], ["H", "2i", 0.0968, 0.0459, 0.3561], ["H", "2i", 0.0963, 0.0723, 0.5519], ["H", "2i", 0.1129, 0.4259, 0.7886], ["H", "2i", 0.1385, 0.9766, 0.2594], ["H", "2i", 0.2885, 0.5572, 0.6019], ["H", "2i", 0.239, 0.8511, 0.8505], ["H", "2i", 0.3225, 0.7572, 0.4749], ["H", "2i", 0.3823, 0.0491, 0.6018], ["H", "2i", 0.3839, 0.2959, 0.6976], ["H", "2i", 0.3912, 0.2514, 0.4746], ["O", "2i", 0.1636, 0.6746, 0.3566], ["N", "2i", 0.0528, 0.242, 0.3657], ["N", "2i", 0.4477, 0.0454, 0.2026], ["I", "2i", 0.2254, 0.6892, 0.1026], ["F", "2i", 0.1673, 0.7158, 0.9553], ["F", "2i", 0.2386, 0.2486, 0.0078]], "relaxed_in": "r²SCAN+rVV10", "before_relaxation": {"source": "a measured one from the Crystallography Open Database", "space_group": "P-1", "cell": {"a": 5.059, "b": 5.077, "c": 22.229, "alpha": 94.51, "beta": 91.99, "gamma": 91.52}, "sites": [["C", "2i", 0.048, 0.4257, 0.0266], ["C", "2i", 0.1227, 0.702, 0.5854], ["C", "2i", 0.181, 0.4222, 0.3391], ["C", "2i", 0.2594, 0.9463, 0.5646], ["C", "2i", 0.2938, 0.5712, 0.7762], ["C", "2i", 0.2959, 0.1069, 0.25], ["C", "2i", 0.35, 0.3366, 0.2873], ["C", "2i", 0.3636, 0.8018, 0.8104], ["C", "2i", 0.4343, 0.8786, 0.5117], ["C", "2i", 0.4412, 0.4985, 0.7267], ["H", "2i", 0.0204, 0.6089, 0.5509], ["H", "2i", 0.0787, 0.0631, 0.3541], ["H", "2i", 0.1244, 0.0716, 0.5526], ["H", "2i", 0.1475, 0.4644, 0.7863], ["H", "2i", 0.1529, 0.9942, 0.2594], ["H", "2i", 0.2575, 0.5806, 0.5995], ["H", "2i", 0.2628, 0.8493, 0.8447], ["H", "2i", 0.3259, 0.7837, 0.4785], ["H", "2i", 0.3687, 0.0343, 0.5986], ["H", "2i", 0.4004, 0.3386, 0.7026], ["H", "2i", 0.427, 0.2416, 0.4757], ["O", "2i", 0.1591, 0.658, 0.3553], ["N", "2i", 0.0545, 0.2299, 0.3659], ["N", "2i", 0.4349, 0.0371, 0.2016], ["I", "2i", 0.2148, 0.681, 0.1011], ["F", "2i", 0.1564, 0.7167, 0.9547], ["F", "2i", 0.2324, 0.2565, 0.0069]]}}, "measured": ["Measured at 120 K: a = 5.059 Å, b = 5.077 Å, c = 22.229 Å, α = 94.51°, β = 91.99° and γ = 91.52° (CrystEngComm, 2014; COD 7218323). The relaxed volume is 4.6% smaller. In the measured cell, the relaxed fractional coordinates put every atom but H within 0.13 Å of its measured place, and every H within 0.27 Å. A measured place of H is often rough, above all where it was found with X-rays, which hardly see H and put it too near the atom that it is bonded to."], "notes_on_the_results": {"notes": ["DFT reaches this structure both by itself and after a learned potential has taken the relaxation's first steps. No distortion of lower symmetry was looked for, except any that an order of spins or orbitals brings, so the crystal may be unstable against one.", "The strongest bonds, judged by their lengths, form separate C₁₈H₂₂O₂N₄ and C₂I₂F₄ groups, and the shortest contact between those is H–O at 1.90 Å. That joins two of one kind of part, and not parts of different kinds. Between atoms other than H it is F–F at 2.83 Å.", "No moments survive from a start with parallel spins.", "The band gap is indirect, from the zone-boundary point k = (0, 0, 0.5) to the zone-boundary point k = (0, 0.5, −0.5). The least direct gap lies at the zone-boundary point k = (0, 0.5, −0.5). Here k is in the reciprocal axes of the conventional cell."]}, "run_times": {"relaxation_and_ground_state": ["The learned potential PET-MAD, first guess at the structure, which DFT may not use (54 atoms): 38 s on 4 vCPUs (AMD EPYC).", "r²SCAN+rVV10 single point, 3 runs (54 atoms): from 6 s (16 k-points) to 52 s (25 k-points, spin-polarised) on 16 vCPUs, summing to 69 s.", "r²SCAN+rVV10 relaxation, 5 runs (54 atoms): from 12 s (25 k-points, 2 steps) to 62 s (25 k-points, 14 steps) on 16 vCPUs, summing to 2.6 min.", "r²SCAN+rVV10 single point with band energies, 2 runs (54 atoms, 25 k-points): 25 s (bands at 31 k-points) and 28 s (bands at 74 k-points) on 16 vCPUs (Intel Xeon).", "r²SCAN+rVV10+SOC single point with band energies, 2 runs (54 atoms, 16 k-points): 39 s (bands at 13 k-points) and 52 s (with a search for the band edges over many further k-points) on 16 vCPUs (Intel Xeon).", "Together these used 1.7 vCPU-hours."]}}